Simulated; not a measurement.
{"formula": "CsNbB2O6", "space_group": "Pmn2_1", "property": "spin–orbit splittings at the band edges", "method": {"name": "r²SCAN with spin–orbit coupling", "program": "dft", "known_error": "In our tests on 11 semiconductors with no atom heavier than tellurium, r²SCAN's split-off energies were typically 5% under the measured ones (in Carrier and Wei, arXiv:cond-mat/0403409), while its gaps are usually too narrow, and its spin splittings have had only one test against measurement (Sakano et al., arXiv:1205.3005)."}, "notes": ["The bands, and so the gap, were made self-consistent with spin–orbit coupling, with no atom moved.", "Coordinates of k are in the reciprocal axes of the conventional cell.", "The remaining notes are on the crystal's structure and ground state.", "In a wide-gap oxide of Ti, V, Nb, Ta, Mo or W, the gap in r²SCAN is typically 0 to 15% below the measured edge of absorption, by our tests."], "values": {"r²SCAN_gap_without_the_coupling_eV": 3.81, "r²SCAN_gap_with_the_coupling_eV": 3.81, "valence_top_at": "zone-boundary point k = (0, 0.5, 0)", "conduction_bottom_at": "Γ", "valence_spin_splitting_meV": 0, "valence_spin_splitting_coefficient_α_eV_Å": "under 0.05", "conduction_spin_splitting_meV": 0, "conduction_spin_splitting_coefficient_α_eV_Å": 0.09}, "structure": {"cell": {"a": 7.579, "b": 3.996, "c": 9.766}, "sites": [["Cs", "2a", 0, 0.0305, 0], ["Nb", "2a", 0, 0.3859, 0.3897], ["B", "4b", 0.1632, 0.5111, 0.678], ["O", "2a", 0, 0.5346, 0.7439], ["O", "2a", 0, 0.937, 0.3889], ["O", "4b", 0.1765, 0.4408, 0.5429], ["O", "4b", 0.191, 0.4346, 0.2551]], "relaxed_in": "r²SCAN", "starting_structure": "a measured one from the Crystallography Open Database"}, "ground_state": {"method": "r²SCAN", "program": "dft", "energy_above_hull_meV_per_atom": 0, "magnetic_order": "none"}, "notes_on_the_results": {"notes": ["Without the coupling, neither edge is a threefold level that lies clear of the other bands, so no split-off energy is given.", "Spins at the valence edge: the band's two branches lie within 1 meV of each other. Near the zone-boundary point k = (0, 0.5, 0) they have no splitting that is linear in k, or one with a coefficient under 0.05 eV Å.", "Spins at the conduction edge: the band's two branches lie within 1 meV of each other. Near Γ they part by 2αk, with a linear coefficient α of 0.09 eV Å along [1 0 0] and next to nothing across it. The spins keep mostly to one axis, along [0 1 0]. Their component along it makes up 100% of their squared length, with each direction of k weighted by its splitting squared. By the same measure, Rashba's pattern makes up 46%."]}, "run_times": {"this_property": ["r²SCAN+SOC single point with band energies (20 atoms, 36 k-points, with a search for the band edges over many further k-points): 62 s on 16 vCPUs (AMD EPYC)."]}}